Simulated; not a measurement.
{"formula": "CdAlAsSe", "space_group": "R3m", "property": "point defect", "of": {"defect": "Al on Cd's site"}, "method": {"name": "HSE06 supercell at one k-point, with the atoms held where r²SCAN+rVV10 left them after a search in PBEsol, and corrected for its size", "program": "VASP 6.6.1, with our DFT code for the band gap and the permittivities, and pydefect 0.10.1 for the correction", "known_error": "This sort of defect wasn't checked systematically, but donors' levels deeper than 0.1 eV were 0.3 eV from measured ones on average, and anion vacancies' 0.5 eV."}, "notes": ["Charges from +1 to −1 were calculated, in a supercell of 48 atoms whose images lie 11.0 Å apart. There, at one mean-value k-point, away from Γ, VASP relaxed ten defect structures with PBEsol, and then, with r²SCAN+rVV10, the best at each charge that the defect held. A relaxation stops, often at its first step in the second functional, once it is predicted to gain under 4 meV more in the first or 8 meV in the second, and that gain is counted. One that runs out of steps may have up to 50 meV left. The size correction (after Kumagai and Oba) uses a static permittivity of 10.0 to 10.5 by axis.", "A shallow level's depth isn't the hybrid's own, since the model takes its mass and permittivity from the study in r²SCAN.", "The remaining notes are on the crystal's structure and ground state.", "The gap in r²SCAN+rVV10 is typically 20 to 30% too narrow, by our tests."], "caution": "Some of these results are doubtful; see the notes after them.", "values": {"host_band_gap_eV": 2.01, "stable_charges": [1, 0], "transition_levels": [{"charges": "+1/0", "above_valence_band_eV": 1.99, "below_conduction_band_eV": 0.02, "kind": "shallow donor"}]}, "structure": {"cell": {"a": 4.104, "c": 20.663}, "sites": [["Cd", "3a", 0, 0, 0], ["Al", "3a", 0, 0, 0.4935], ["As", "3a", 0, 0, 0.1254], ["Se", "3a", 0, 0, 0.6105]], "relaxed_in": "r²SCAN+rVV10", "starting_structure": "a calculated one, made by putting other elements into a structure from the Materials Project or the Crystallography Open Database and relaxing it with the learned potential PET-OMat"}, "ground_state": {"method": "r²SCAN+rVV10", "program": "our DFT code", "energy_above_hull_meV_per_atom": 11, "magnetic_order": "none"}, "notes_on_the_results": {"notes": ["VASP then ran HSE06 on two of the defect's structures and on the perfect cell, with the atoms held. Those are the states that were stable in r²SCAN or might become so, and the hybrid hasn't tested any other charge. The valence-band top is the perfect cell's highest level, moved by r²SCAN's step from its k-point to the true top, and the gap of 2.0 eV is HSE06's by our DFT code.", "As the Fermi level rises through the gap, the defect's charge goes from +1 to 0. (+1/0) is shallow: no deeper state of its electron was found, and a hydrogen-like model with a calculated band mass of 0.13 free-electron masses binds it by roughly 0.017 eV. No negative state was found to be stable in the gap.", "Counting from the valence-band top, the study from r²SCAN+rVV10's energies, in the same gap, has (+1/0) shallow, about 0.017 eV from the conduction-band bottom by a hydrogen-like model.", "At a charge of +1, it has 3 Se at 2.42 Å and 1 As at 2.50 Å, where Cd had 1 As at 2.59 Å and 3 Se at 2.64 Å.", "In HSE06 some of the charge is in a band at a charge of 0, so that state is left out.", "These further numbers aren't settled. A state at a charge of 0 isn't counted, since some of the charge is in a band. If it is counted, then by HSE06's own states, at +1 and 0, (+1/0) lies 0.59 eV inside the conduction band. The energy of so spread an electron depends on the cell. At its one k-point, the perfect crystal's lowest empty level lies 0.97 eV above the conduction-band bottom, and the electron gains up to 0.11 eV by exchange with itself.", "Places off the site weren't searched at a charge of +1, and so small an ion may lie lower at one. Only the nearest neighbours are listed, so longer bonds may be left out."]}, "run_times": {"this_property": ["Our DFT code, r²SCAN single point, 2 runs (4 atoms): 6 s (108 k-points) and 7 s (400 k-points) on 4 vCPUs (Intel Xeon 6975P-C).", "Our DFT code, r²SCAN single point with band energies, 3 runs (4 atoms): from 4 s (108 k-points, bands at 3 k-points) to 10 s (108 k-points, bands at 68 k-points) on 4 vCPUs, summing to 21 s.", "Our DFT code, HSE06 single point (4 atoms, 108 k-points): 13 s on 16 vCPUs (AMD EPYC).", "Our DFT code, r²SCAN DFPT Γ-point phonons, permittivity and Born charges with their ground state (4 atoms, 196 k-points, 9×9×9 k-mesh for the density and further k-points of its own for the field's response): 78 s on 4 vCPUs (AMD EPYC).", "pydefect, finite-size charge corrections, 10 runs: 2 to 3 s each on 4 vCPUs, summing to 21 s.", "Its runs, timed or not, include those on the perfect crystal, and the semilocal search for the defect's structures."]}}